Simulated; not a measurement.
{"formula": "Ca5Ge3H", "space_group": "I4/mcm", "property": "electric field gradients and quadrupole couplings", "method": {"name": "r²SCAN", "program": "dft", "known_error": "In our tests on 74 crystals, none a known magnet or with a U, 83 quadrupole couplings lay typically 10% from the measured ones, but small ones can be far off, and in four salts with nearly degenerate d orbitals Fe's Mössbauer splittings were mostly 1.6 to 3 times too large."}, "notes": ["The gradients are for atoms at rest. Vzz is the tensor's principal value of largest size. A coupling is the size of eQVzz/h, for the isotope's tabulated quadrupole moment Q (Stone, IAEA, INDC(NDS)-0833, 2021). A site's number counts its element's sites in the structure's order.", "The gradients are those of the magnetic state, whose order, uneven filling of the orbitals or slight distortion can give a site a gradient or an asymmetry that the structure's symmetry forbids. Where it makes a site's atoms differ, the largest is given. An NQR line leaves out the hyperfine field of that order, which would split it.", "Our tests had no ²H."], "caution": "Some of these results are doubtful; see the notes after them.", "values": {"sites": {"Ca1": {"Vzz_1e21_V_per_m2": 2.72, "asymmetry": 0.0, "Vzz_axis": "along c", "isotope": "43Ca", "quadrupole_coupling_size_MHz": 2.68, "highest_NQR_line_MHz": 0.574}, "Ca2": {"Vzz_1e21_V_per_m2": -0.68, "asymmetry": 0.81, "Vzz_axis": "at right angles to c", "isotope": "43Ca", "quadrupole_coupling_size_MHz": 0.675, "highest_NQR_line_MHz": 0.134}, "Ge1": {"Vzz_1e21_V_per_m2": 6.19, "asymmetry": 0.0, "isotope": "73Ge", "quadrupole_coupling_size_MHz": 29.3, "highest_NQR_line_MHz": 4.89}, "Ge2": {"Vzz_1e21_V_per_m2": 7.68, "asymmetry": 0.36, "isotope": "73Ge", "quadrupole_coupling_size_MHz": 36.4, "highest_NQR_line_MHz": 6.0}, "H": {"Vzz_1e21_V_per_m2": 0.07, "asymmetry": 0.0, "isotope": "2H", "quadrupole_coupling_size_MHz": 0.0052, "highest_NQR_line_MHz": 0.0039}}}, "structure": {"cell": {"a": 7.691, "c": 14.551}, "sites": [["Ca", "4c", 0, 0, 0], ["Ca", "16l", 0.1667, 0.6667, 0.1498], ["Ge", "4a", 0, 0, 0.25], ["Ge", "8h", 0.3839, 0.8839, 0], ["H", "4b", 0, 0.5, 0.25]], "relaxed_in": "r²SCAN", "starting_structure": "a calculated one from the Materials Project"}, "ground_state": {"method": "r²SCAN", "program": "dft", "energy_above_hull_meV_per_atom": 0, "magnetic_order": "ferromagnetic"}, "notes_on_the_results": {"notes": ["At Ge1, Ge2 and H, a coarser mesh of k-points may change the gradient by up to a quarter, or by 0.04 × 10²¹ V/m² where it is small.", "Where the asymmetry is near 1, Vzz's sign and axis say little.", "The remaining notes are on the crystal's structure and ground state.", "DFT often gives a metal weak moments that the real one lacks, so this one's may not be real."]}, "run_times": {"this_property": ["r²SCAN single point with electric field gradients, 2 runs (18 atoms, spin-polarised): 33 s (200 k-points) and 55 s (432 k-points) on 16 vCPUs (AMD EPYC)."]}}